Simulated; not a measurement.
{"formula": "Lu2CdS4", "space_group": "Fd-3m", "property": "surface energy and band edges", "of": {"face": "(1 1 1)", "termination": "half a plane of Lu, with Cd at 0.80 Å beneath it as cut"}, "method": {"name": "r²SCAN on a slab, with HSE06 for the band edges that are marked so", "program": "dft", "known_error": "In our tests on ten faces, ionisation energies were on average 0.4 eV off in HSE06 and 0.8 in r²SCAN, and up to 1.1 and 1.7 too low (MgO), and seven faces' affinities 0.3 and 0.4 eV off on average, and up to 0.9 and 1.2; the surface energy is untested."}, "notes": ["The band edges are the crystal's own, and leave out the face's states in the gap.", "The cut leaves half of one plane on each side, and a face that ends in a whole plane can have very different values.", "The cut breaks 5.7 Lu–S (2.68 Å) and 3.8 Cd–S (2.55 Å) bonds per nm², for the two new faces together.", "The slab is bare and stoichiometric. A learned potential (PET-OMat) chose its cut and starting positions, from which r²SCAN relaxed it, with its middle held. A reconstruction may have been missed.", "The remaining notes are on the crystal's structure and ground state.", "The gap in r²SCAN is typically 20 to 30% too narrow, by our tests."], "caution": "Some of these results are doubtful; see the notes after them.", "structure": {"origin_choice": 2, "cell": {"a": 11.061}, "sites": [["Lu", "16c", 0, 0, 0], ["Cd", "8b", 0.375, 0.375, 0.375], ["S", "32e", 0.2418, 0.2418, 0.2418]], "relaxed_in": "r²SCAN", "starting_structure": "a measured one from the Crystallography Open Database", "slab": {"atoms": 84, "thickness_A": 19.2, "surface_cell": {"a": 7.82, "b": 13.55, "gamma": 90.0}}}, "values": {"surface_energy_J_per_m2": 0.86, "ionisation_energy_eV": 4.87, "electron_affinity_eV": 3.31, "ionisation_energy_hse06_eV": 5.24, "electron_affinity_hse06_eV": 3.1, "gap_at_face_eV": 1.42, "filled_surface_states_above_valence_top_eV": 0.14, "tensile_surface_stress_averaged_over_directions_N_per_m": -0.4, "outer_atoms_move_out_from_slab_middle_A": {"Lu": -0.38}}, "ground_state": {"method": "r²SCAN", "program": "dft", "energy_above_hull_meV_per_atom": 0, "magnetic_order": "none"}, "notes_on_the_results": {"notes": ["Relaxing moves Cd atoms by up to 1.1 Å, so the values are of a face that has rearranged, and may no longer end as it was cut.", "The remaining notes are on the crystal's structure and ground state.", "Learned potentials relaxed some other structures of this formula and put them higher, and DFT didn't calculate them, so one may still be lower."]}, "run_times": {"this_property": ["The learned potential PET-OMat, first guess at the structure, which DFT may not use (14 atoms): 11 s on 4 vCPUs (AMD EPYC).", "The learned potential PET-OMat, screening and relaxations of candidate slabs, 3 runs (at most 128 atoms): from 76 s (1 face) to 6.9 min (8 faces) on 16 vCPUs, summing to 9.8 min.", "r²SCAN single point, 13 runs: from 40 s (84 atoms, 2 k-points, cell with vacuum) to 7.0 min (84 atoms, 28 k-points, cell with vacuum) on 16 vCPUs (Intel Xeon), summing to 30 min.", "r²SCAN single point, 8 runs: from 20 s (28 atoms, 24 k-points) to 3.9 min (14 atoms, 595 k-points) on 4 vCPUs, summing to 12 min.", "r²SCAN relaxation in a fixed cell (56 atoms, 6 k-points, cell with vacuum, 6 steps): 3.5 min on 4 vCPUs (Intel Xeon Platinum 8488C).", "r²SCAN relaxation in a fixed cell, 5 runs (cell with vacuum): from 89 s (56 atoms, 6 k-points, 7 steps) to 12 min (84 atoms, 6 k-points, 15 steps) on 16 vCPUs (Intel Xeon), summing to 20 min.", "r²SCAN single point with band energies, 3 runs (cell with vacuum): from 3.2 min (84 atoms, 6 k-points, bands at 14 k-points) to 8.2 min (140 atoms, 4 k-points, bands at 12 k-points) on 16 vCPUs (Intel Xeon), summing to 17 min.", "r²SCAN single point with band energies (14 atoms, 3×3×3 k-mesh, bands at 1 k-point): 7 s on 4 vCPUs (Intel Xeon).", "HSE06 single point, 4 runs: from 13 s (14 atoms, 3×3×3 k-mesh) to 5.6 min (84 atoms, 2 k-points, cell with vacuum) on 16 vCPUs (Intel Xeon), summing to 12 min.", "Together these used 25 vCPU-hours.", "These runs were for 5 cuts of its faces together."]}}